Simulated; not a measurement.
{"formula": "Ba2MgPt2", "space_group": "Ibam", "property": "electric field gradients and quadrupole couplings", "method": {"name": "r²SCAN", "program": "dft", "known_error": "These runs use's own PAW data, which differ from the ground state's."}, "notes": ["The gradients are for atoms at rest. Vzz is the tensor's principal value of largest size. A coupling is the size of eQVzz/h, for the isotope's tabulated quadrupole moment Q (Stone, IAEA, INDC(NDS)-0833, 2021).", "Spin–orbit coupling is left out, which can move the gradients at and beside Pt. In our tests it moved some heavy elements' by next to nothing, and Bi's in Bi₂Se₃ by over half.", "We haven't compared a gradient at Pt with measurement, so the known error doesn't cover it."], "caution": "Some of these results are doubtful; see the notes after them.", "values": {"sites": {"Ba": {"Vzz_1e21_V_per_m2": -3.68, "asymmetry": 0.64, "isotope": "137Ba", "quadrupole_coupling_size_MHz": 21.0, "highest_NQR_line_MHz": 11.2}, "Mg": {"Vzz_1e21_V_per_m2": 1.44, "asymmetry": 0.19, "isotope": "25Mg", "quadrupole_coupling_size_MHz": 6.93, "highest_NQR_line_MHz": 2.06}, "Pt": {"Vzz_1e21_V_per_m2": -15.5, "asymmetry": 0.9, "Vzz_axis": "at 38° to its shortest bond (to Mg)"}}}, "structure": {"cell": {"a": 8.009, "b": 11.99, "c": 6.246}, "sites": [["Ba", "8j", 0.1545, 0.3504, 0], ["Mg", "4a", 0, 0, 0.25], ["Pt", "8j", 0.2307, 0.0974, 0]], "relaxed_in": "r²SCAN", "starting_structure": "a calculated one from the Alexandria database"}, "ground_state": {"method": "r²SCAN", "program": "dft", "energy_above_hull_meV_per_atom": 79, "magnetic_order": "none"}, "notes_on_the_results": {"notes": ["By Löwdin's projections in the DFT code, Pt's d orbitals hold 9.33 electrons, and dxy + dx²−y² − (dxz + dyz)/2 − dz² is −0.02, with z along the axis of Vzz. These counts move charge from anions to cations, so they compare only between sites with like neighbours, and to about 0.03 electron. A positive imbalance makes Vzz more positive, but uneven p orbitals, which aren't counted, often outweigh it.", "The gradient at Pt is what is left of large parts that cancel.", "At Ba and Mg, a coarser mesh of k-points may change the gradient by up to a quarter, or by 0.04 × 10²¹ V/m² where it is small.", "Where the asymmetry is near 1, Vzz's sign and axis say little."]}, "run_times": {"this_property": ["r²SCAN single point with electric field gradients (10 atoms, 1,536 k-points): 2.4 min on 4 vCPUs (Intel Xeon).", "r²SCAN single point with electric field gradients on a coarser k-mesh as a check (10 atoms, 600 k-points): 81 s on 4 vCPUs (Intel Xeon).", "r²SCAN single point (10 atoms, 288 k-points): 67 s on 4 vCPUs (Intel Xeon).", "Together these used 19 vCPU-minutes."]}}